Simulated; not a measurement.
{"formula": "Y3Ni4Si4", "space_group": "Immm", "property": "Bader charges", "method": {"name": "r²SCAN, with Bader's analysis of the density", "program": "our DFT code", "known_error": "In our tests on over 100 crystals, our DFT code's and VASP's mean charges of an element differed by 0.01 e in the median, and by about 0.3 e at most, in perchlorates, where our DFT code's match a calculation with all the electrons."}, "notes": ["Sites are numbered by element in the order of the structure's list, and are given only where an element's atoms differ by 0.05 e or more.", "A Bader charge is not an oxidation state: in a salt it's usually smaller, and in an alloy it also counts how the atoms share the space.", "Our own script averages the atoms' charges, and gives any maximum of the density on a bond between two like atoms of a non-metal or metalloid to those atoms.", "Electrons between the atoms, as in an electride, count as an atom's unless the density has a maximum there."], "values": {"mean_charges_e": {"Y": 1.74, "Ni": -0.82, "Si": -0.49}, "charges_of_unlike_sites_e": {"Ni1": -0.63, "Ni2": -1.01, "Si1": -0.78, "Si2": -0.2}, "mean_basin_volumes_Å3": {"Y": 14.8, "Ni": 16.2, "Si": 18.1}}, "structure": {"cell": {"a": 3.973, "b": 3.99, "c": 22.926}, "sites": [["Y", "2a", 0, 0, 0], ["Y", "4j", 0.5, 0, 0.3512], ["Ni", "4i", 0, 0, 0.2492], ["Ni", "4j", 0.5, 0, 0.0987], ["Si", "4i", 0, 0, 0.4478], ["Si", "4j", 0.5, 0, 0.1983]], "relaxed_in": "r²SCAN", "starting_structure": "a calculated one from the Alexandria database"}, "ground_state": {"method": "r²SCAN", "program": "our DFT code", "energy_above_hull_meV_per_atom": 0, "magnetic_order": "none"}, "run_times": {"this_property": ["Our DFT code, r²SCAN single point with Bader charges (11 atoms, 560 k-points): 16 s on 16 vCPUs (AMD EPYC)."]}}